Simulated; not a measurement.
{"pair": "B–Mn", "atomic_numbers": [5, 25], "series": ["Short-range repulsion between B and another atom", "Short-range repulsion between Mn and another atom"], "about": "The energy of two neutral atoms as they're pushed together, over that of the separate atoms in the same method. It sets how an ion scatters and slows in plasma etching, sputtering and implantation. Each value is that of the lowest electronic state found with the nuclei at rest. A real collision can be too fast to stay in that state, and can eject electrons, and in a solid the neighbours change the last few eV.", "method": "All-electron calculations in PySCF, spin-unrestricted, with scalar relativity (spin-free X2C), Gaussian nuclei, density fitting and no spin–orbit coupling. The basis is Dyall's uncontracted all-electron triple-zeta one, to which we added even-tempered diffuse functions, and d and f functions in its gaps. It has no counterpoise correction. Of the functionals, r²SCAN is the main one, and only ωB97M-V has a term for dispersion.", "search": "At each distance r²SCAN searched the spins and the numbers of filled σ, π, δ and φ orbitals, in the like double-zeta basis, with real orbitals and the symmetry C2v. It moved one electron at a time, tried the neighbouring distances' configurations and orbitals, and tried opposite spins on the two atoms. The other methods ranked up to twelve of its configurations within 2 eV of its lowest, in that basis. Its own lowest few and each of theirs were then run in the triple-zeta basis, where each method gives its lowest. They all start from r²SCAN's orbitals, so they can miss a state that it puts higher or lacks, as where Hartree–Fock would part the two spins further, or slide into another of the same symmetry. No solution's stability was tested, so one may be a saddle point, and too high. For each free atom, up to eight within 2 eV were run in every method. A d-block atom was also run from every high-spin filling of its s and d orbitals, and of their hybrids. Under about 100 eV, Hartree–Fock then made a like search of its own for the pair, and gives the lower of its two results. MP2 and CCSD(T) weren't run on that search's states.", "correlated_methods": "CCSD(T) is unrestricted MP2 in the triple-zeta basis, plus the difference between CCSD(T) and MP2 in the double-zeta one, without its highest empty orbitals. For the pair it's the lowest over the configurations that are lowest in r²SCAN, ωB97M-V or MP2. A run with an amplitude over 0.6 has broken down, and isn't counted, for the pair or for an atom. CCSD(T) also needs the same Hartree–Fock determinant in both bases. So under 100 eV it isn't given where a jump in the difference between their MP2 correlation energies suggests otherwise, as at about 0.2% of points. MP2 and CCSD(T) correlate all 30 electrons.", "formulas": "ZBL, Kr–C and Molière aren't calculations of this pair. They're the general screened Coulomb formulas that simulators of sputtering and implantation use, with the last two on Firsov's screening length, as in SDTrimSP's manual (Mutzke et al., report IPP 2019-02).", "numerical_checks": "A sample of 89 pairs was searched again, about twice as widely. Atoms with open d shells are the hardest to search, and there is one such atom in 39 of those pairs, and two in 14. Of the sample's 1845 distances, the second search was over 0.05 eV lower at 5 (at worst by 0.08 eV, for Mg–La at 2.2 Å, or 4% of its energy of 2.11 eV), and the first at 4 (at worst by 0.12 eV, for Br–Zr at 2 Å, or 7.1% of its energy of -1.67 eV). At 24 test geometries of 12 pairs, a much finer grid, exact integrals on the same density, and dropping fewer nearly dependent functions each moved r²SCAN's repulsion by at most 0.004 eV, and at most 0.7%.", "lab_check": "This sort of pair hasn't been checked against measurements, which we have only for pairs of noble gases. Pairs of noble gases missed our check against 26 curves of 14 pairs, which were fitted to the scattering of fast beams between 1954 and 1974, and mostly come from one review (Leonas, Sov. Phys. Usp. 15, 266 (1973)). At the middles of those curves, from 0.4 to 78 eV, r²SCAN's closest approach is off by a mean 5.4% (the mark was 5%, the signed mean is +3.7% and the worst 13%), CCSD(T)'s by 5.4% and the ZBL formula's by 9.7%. In its changes between pairs, of a mean 0.61 Å, r²SCAN is off by 21% (the mark was a third), with the right sign in 219 of the 222 over 0.1 Å.", "doubts": ["Some of these results are doubtful; see the notes after them."], "free_atoms_in_r²SCAN": {"B": {"spin": 1, "highest_filled_level_eV": -4.58}, "Mn": {"spin": 5, "highest_filled_level_eV": -4.55}}, "energies_eV": [{"distance_Å": 0.1, "r²SCAN": 9058.5, "LDA": 9051.3, "PBE0": 9058.1, "ωB97M-V": 9060.0, "Hartree–Fock": 9067.9, "MP2": 9057.5, "CCSD(T)": 9060.2, "ZBL": 8943.3, "Kr–C": 9186.2, "Molière": 8770.0}, {"distance_Å": 0.125, "r²SCAN": 6341.7, "LDA": 6333.8, "PBE0": 6341.3, "ωB97M-V": 6343.1, "Hartree–Fock": 6351.4, "MP2": 6341.3, "CCSD(T)": 6343.8, "ZBL": 6230.2, "Kr–C": 6408.4, "Molière": 6130.0}, {"distance_Å": 0.15, "r²SCAN": 4652.9, "LDA": 4645.0, "PBE0": 4652.7, "ωB97M-V": 4654.5, "Hartree–Fock": 4662.8, "MP2": 4653.2, "CCSD(T)": 4655.5, "ZBL": 4555.1, "Kr–C": 4698.5, "Molière": 4500.9}, {"distance_Å": 0.2, "r²SCAN": 2703.6, "LDA": 2696.6, "PBE0": 2703.4, "ωB97M-V": 2704.8, "Hartree–Fock": 2712.0, "MP2": 2703.5, "CCSD(T)": 2705.5, "ZBL": 2673.2, "Kr–C": 2785.7, "Molière": 2679.2}, {"distance_Å": 0.25, "r²SCAN": 1674.2, "LDA": 1668.1, "PBE0": 1674.2, "ωB97M-V": 1675.1, "Hartree–Fock": 1681.4, "MP2": 1673.5, "CCSD(T)": 1675.4, "ZBL": 1700.8, "Kr–C": 1798.6, "Molière": 1745.3}, {"distance_Å": 0.3, "r²SCAN": 1093.4, "LDA": 1087.8, "PBE0": 1093.4, "ωB97M-V": 1094.3, "Hartree–Fock": 1100.1, "MP2": 1092.4, "CCSD(T)": 1094.4, "ZBL": 1141.8, "Kr–C": 1227.3, "Molière": 1209.7}, {"distance_Å": 0.35, "r²SCAN": 749.8, "LDA": 744.4, "PBE0": 749.8, "ωB97M-V": 750.7, "Hartree–Fock": 756.5, "MP2": 748.8, "CCSD(T)": 750.8, "ZBL": 797.2, "Kr–C": 870.7, "Molière": 877.1}, {"distance_Å": 0.4, "r²SCAN": 536.1, "LDA": 531.0, "PBE0": 536.2, "ωB97M-V": 537.1, "Hartree–Fock": 543.1, "MP2": 535.2, "CCSD(T)": 537.3, "ZBL": 573.9, "Kr–C": 635.8, "Molière": 657.7}, {"distance_Å": 0.45, "r²SCAN": 394.9, "LDA": 390.0, "PBE0": 395.1, "ωB97M-V": 395.9, "Hartree–Fock": 401.7, "MP2": 394.3, "CCSD(T)": 396.5, "ZBL": 423.5, "Kr–C": 474.9, "Molière": 505.9}, {"distance_Å": 0.5, "r²SCAN": 294.9, "LDA": 290.2, "PBE0": 295.2, "ωB97M-V": 295.9, "Hartree–Fock": 301.4, "MP2": 294.5, "CCSD(T)": 296.7, "ZBL": 319.0, "Kr–C": 361.3, "Molière": 396.8}, {"distance_Å": 0.6, "r²SCAN": 163.9, "LDA": 159.8, "PBE0": 164.2, "ωB97M-V": 164.9, "Hartree–Fock": 170.0, "MP2": 163.5, "CCSD(T)": 165.8, "ZBL": 190.1, "Kr–C": 218.6, "Molière": 254.7}, {"distance_Å": 0.7, "r²SCAN": 90.53, "LDA": 87.19, "PBE0": 90.95, "ωB97M-V": 91.48, "Hartree–Fock": 96.86, "MP2": 90.4, "CCSD(T)": 92.41, "ZBL": 119.1, "Kr–C": 138.5, "Molière": 170.0}, {"distance_Å": 0.8, "r²SCAN": 50.86, "LDA": 47.91, "PBE0": 51.44, "ωB97M-V": 51.83, "Hartree–Fock": 56.76, "MP2": 51.36, "CCSD(T)": 52.99, "ZBL": 77.56, "Kr–C": 91.0, "Molière": 116.4}, {"distance_Å": 0.9, "r²SCAN": 29.17, "LDA": 26.55, "PBE0": 29.59, "ωB97M-V": 29.86, "Hartree–Fock": 34.25, "MP2": 29.15, "CCSD(T)": 31.0, "ZBL": 52.0, "Kr–C": 61.55, "Molière": 81.24}, {"distance_Å": 1.0, "r²SCAN": 16.29, "LDA": 13.78, "PBE0": 16.67, "ωB97M-V": 16.87, "Hartree–Fock": 22.02, "MP2": 15.94, "CCSD(T)": 17.7, "ZBL": 35.69, "Kr–C": 42.61, "Molière": 57.47}, {"distance_Å": 1.1, "r²SCAN": 8.813, "LDA": 6.436, "PBE0": 9.206, "ωB97M-V": 9.37, "Hartree–Fock": 15.05, "MP2": 8.769, "CCSD(T)": 10.16, "ZBL": 24.97, "Kr–C": 30.07, "Molière": 41.09}, {"distance_Å": 1.2, "r²SCAN": 4.355, "LDA": 2.103, "PBE0": 4.819, "ωB97M-V": 4.983, "Hartree–Fock": 10.65, "MP2": 4.559, "CCSD(T)": 5.726, "ZBL": 17.76, "Kr–C": 21.55, "Molière": 29.64}, {"distance_Å": 1.3, "r²SCAN": 1.657, "LDA": -0.458, "PBE0": 2.231, "ωB97M-V": 2.432, "Hartree–Fock": 7.51, "MP2": 1.66, "CCSD(T)": 3.075, "ZBL": 12.81, "Kr–C": 15.64, "Molière": 21.52}, {"distance_Å": 1.4, "r²SCAN": 0.026, "LDA": -1.919, "PBE0": 0.722, "ωB97M-V": 1.019, "Hartree–Fock": 5.155, "MP2": -0.127, "CCSD(T)": 1.522, "ZBL": 9.36, "Kr–C": 11.47, "Molière": 15.73}, {"distance_Å": 1.5, "r²SCAN": -0.963, "LDA": -2.686, "PBE0": -0.171, "ωB97M-V": 0.306, "Hartree–Fock": 3.431, "MP2": -1.271, "CCSD(T)": 0.666, "ZBL": 6.918, "Kr–C": 8.481, "Molière": 11.55}, {"distance_Å": 1.6, "r²SCAN": -1.658, "LDA": -2.852, "PBE0": -0.864, "ωB97M-V": -0.07, "Hartree–Fock": 2.209, "MP2": 0.85, "CCSD(T)": 0.042, "ZBL": 5.168, "Kr–C": 6.316, "Molière": 8.523}], "closest_approach": {"about": "The turning point of a head-on collision with that energy in the centre-of-mass frame, by interpolating each method's energies.", "values": [{"energy_eV": 1, "distance_Å": {"r²SCAN": 1.335, "LDA": 1.237, "PBE0": 1.377, "ωB97M-V": 1.402, "MP2": 1.332, "CCSD(T)": 1.458, "ZBL": 2.234, "Kr–C": 2.264, "Molière": 2.336}, "formulas'_errors_in_%_of_r²SCAN's_distance": {"ZBL": 67.4, "Kr–C": 69.7, "Molière": 75.1}, "of_the_methods_but_Hartree–Fock": {"spread_in_%_of_r²SCAN's_distance": 16.6, "against_ZBL": "all stop the atoms closer together"}}, {"energy_eV": 3, "distance_Å": {"r²SCAN": 1.244, "LDA": 1.174, "PBE0": 1.264, "ωB97M-V": 1.272, "Hartree–Fock": 1.531, "MP2": 1.248, "CCSD(T)": 1.304, "ZBL": 1.796, "Kr–C": 1.861, "Molière": 1.953}, "formulas'_errors_in_%_of_r²SCAN's_distance": {"ZBL": 44.4, "Kr–C": 49.6, "Molière": 57.0}, "of_the_methods_but_Hartree–Fock": {"spread_in_%_of_r²SCAN's_distance": 10.4, "against_ZBL": "all stop the atoms closer together"}}, {"energy_eV": 10, "distance_Å": {"r²SCAN": 1.08, "LDA": 1.045, "PBE0": 1.086, "ωB97M-V": 1.089, "Hartree–Fock": 1.218, "MP2": 1.078, "CCSD(T)": 1.103, "ZBL": 1.379, "Kr–C": 1.445, "Molière": 1.547}, "formulas'_errors_in_%_of_r²SCAN's_distance": {"ZBL": 27.6, "Kr–C": 33.8, "Molière": 43.2}, "of_the_methods_but_Hartree–Fock": {"spread_in_%_of_r²SCAN's_distance": 5.4, "against_ZBL": "all stop the atoms closer together"}}, {"energy_eV": 30, "distance_Å": {"r²SCAN": 0.895, "LDA": 0.88, "PBE0": 0.898, "ωB97M-V": 0.899, "Hartree–Fock": 0.929, "MP2": 0.895, "CCSD(T)": 0.906, "ZBL": 1.048, "Kr–C": 1.101, "Molière": 1.196}, "formulas'_errors_in_%_of_r²SCAN's_distance": {"ZBL": 17.1, "Kr–C": 23.0, "Molière": 33.6}, "of_the_methods_but_Hartree–Fock": {"spread_in_%_of_r²SCAN's_distance": 2.9, "against_ZBL": "all stop the atoms closer together"}}, {"energy_eV": 100, "distance_Å": {"r²SCAN": 0.683, "LDA": 0.677, "PBE0": 0.684, "ωB97M-V": 0.685, "Hartree–Fock": 0.694, "MP2": 0.683, "CCSD(T)": 0.686, "ZBL": 0.74, "Kr–C": 0.777, "Molière": 0.842}, "formulas'_errors_in_%_of_r²SCAN's_distance": {"ZBL": 8.3, "Kr–C": 13.7, "Molière": 23.2}, "of_the_methods_but_Hartree–Fock": {"spread_in_%_of_r²SCAN's_distance": 1.3, "against_ZBL": "all stop the atoms closer together"}}, {"energy_eV": 300, "distance_Å": {"r²SCAN": 0.4971, "LDA": 0.4944, "PBE0": 0.4973, "ωB97M-V": 0.4977, "Hartree–Fock": 0.501, "MP2": 0.4969, "CCSD(T)": 0.4981, "ZBL": 0.511, "Kr–C": 0.536, "Molière": 0.562}, "formulas'_errors_in_%_of_r²SCAN's_distance": {"ZBL": 2.8, "Kr–C": 7.8, "Molière": 13.0}, "of_the_methods_but_Hartree–Fock": {"spread_in_%_of_r²SCAN's_distance": 0.7, "against_ZBL": "all stop the atoms closer together"}}, {"energy_eV": 1000, "distance_Å": {"r²SCAN": 0.3113, "LDA": 0.3106, "PBE0": 0.3113, "ωB97M-V": 0.3114, "Hartree–Fock": 0.3122, "MP2": 0.3112, "CCSD(T)": 0.3114, "ZBL": 0.3179, "Kr–C": 0.3293, "Molière": 0.3289}, "formulas'_errors_in_%_of_r²SCAN's_distance": {"ZBL": 2.1, "Kr–C": 5.8, "Molière": 5.6}, "of_the_methods_but_Hartree–Fock": {"spread_in_%_of_r²SCAN's_distance": 0.3, "against_ZBL": "all stop the atoms closer together"}}, {"energy_eV": 3000, "distance_Å": {"r²SCAN": 0.1898, "LDA": 0.1896, "PBE0": 0.1898, "ωB97M-V": 0.1898, "Hartree–Fock": 0.1901, "MP2": 0.1898, "CCSD(T)": 0.1899, "ZBL": 0.1884, "Kr–C": 0.1923, "Molière": 0.1882}, "formulas'_errors_in_%_of_r²SCAN's_distance": {"ZBL": -0.8, "Kr–C": 1.3, "Molière": -0.9}, "of_the_methods_but_Hartree–Fock": {"spread_in_%_of_r²SCAN's_distance": 0.2, "against_ZBL": "all stop the atoms farther apart"}}]}, "momentum_transfer_cross_section": {"about": "The classical scattering integral of 1 − cos θ over the impact area, at that energy in the centre-of-mass frame, by our own quadrature. A calculated curve counts only where it's positive, so the pair's attraction is left out. The nuclear stopping is the energy that the moving atom loses to one at rest, integrated over the impact area, and so is that area times half its loss in a head-on collision. It's for the elements' mean masses, and leaves out electronic stopping.", "values": [{"energy_eV": 100, "area_Å²": {"r²SCAN": 1.76, "LDA": 1.73, "PBE0": 1.76, "ωB97M-V": 1.77, "CCSD(T)": 1.78, "ZBL": 2.16, "Kr–C": 2.39, "Molière": 2.83}, "formulas'_errors_in_%_of_r²SCAN's_area": {"ZBL": 23.1, "Kr–C": 35.9, "Molière": 61.2}, "nuclear_stopping": {"B on Mn": {"energy_in_the_laboratory_eV": 120, "eV_Å²": {"r²SCAN": 57.8, "ZBL": 71.2}}, "Mn on B": {"energy_in_the_laboratory_eV": 608, "eV_Å²": {"r²SCAN": 294.0, "ZBL": 362.0}}}}, {"energy_eV": 300, "area_Å²": {"r²SCAN": 0.993, "LDA": 0.982, "PBE0": 0.993, "ωB97M-V": 0.995, "CCSD(T)": 0.997, "ZBL": 1.08, "Kr–C": 1.19, "Molière": 1.36}, "formulas'_errors_in_%_of_r²SCAN's_area": {"ZBL": 9.0, "Kr–C": 20.1, "Molière": 37.2}, "nuclear_stopping": {"B on Mn": {"energy_in_the_laboratory_eV": 359, "eV_Å²": {"r²SCAN": 97.9, "ZBL": 107.0}}, "Mn on B": {"energy_in_the_laboratory_eV": 1825, "eV_Å²": {"r²SCAN": 498.0, "ZBL": 543.0}}}}, {"energy_eV": 1000, "area_Å²": {"r²SCAN": 0.428, "LDA": 0.426, "PBE0": 0.428, "ωB97M-V": 0.429, "CCSD(T)": 0.429, "ZBL": 0.448, "Kr–C": 0.487, "Molière": 0.509}, "formulas'_errors_in_%_of_r²SCAN's_area": {"ZBL": 4.6, "Kr–C": 13.7, "Molière": 18.8}, "nuclear_stopping": {"B on Mn": {"energy_in_the_laboratory_eV": 1197, "eV_Å²": {"r²SCAN": 141.0, "ZBL": 147.0}}, "Mn on B": {"energy_in_the_laboratory_eV": 6082, "eV_Å²": {"r²SCAN": 716.0, "ZBL": 748.0}}}}, {"energy_eV": 3000, "area_Å²": {"r²SCAN": 0.171, "LDA": 0.171, "PBE0": 0.171, "ωB97M-V": 0.171, "CCSD(T)": 0.171, "ZBL": 0.173, "Kr–C": 0.183, "Molière": 0.18}, "formulas'_errors_in_%_of_r²SCAN's_area": {"ZBL": 1.1, "Kr–C": 7.0, "Molière": 4.9}, "nuclear_stopping": {"B on Mn": {"energy_in_the_laboratory_eV": 3590, "eV_Å²": {"r²SCAN": 169.0, "ZBL": 171.0}}, "Mn on B": {"energy_in_the_laboratory_eV": 18246, "eV_Å²": {"r²SCAN": 858.0, "ZBL": 867.0}}}}]}, "electronic_states": {"about": "In r²SCAN. The screening is the energy as a share of the bare nuclei's repulsion. The spin is the excess of electrons with one spin over those with the other, or 2S. Where S² is well over S(S + 1), the determinant mixes several spin states, and its spin needn't be the true ground state's. Other methods' spins are given where their lowest configuration's differs. A dipole is positive if the second atom's end is. The next configuration's energy is over the lowest's, and is given only where one that was run lies within 1 eV. It has to differ in its numbers of σ, π, δ or φ electrons, or of doubly filled orbitals.", "values": [{"distance_Å": 0.1, "screening": 0.503, "electrons": "14 σ, 12 π, 4 δ", "spin": 0, "S²": 0.0, "highest_filled_level_eV": -5.13, "dipole_D": 2.91, "starts_tried": 5}, {"distance_Å": 0.125, "screening": 0.44, "electrons": "14 σ, 12 π, 4 δ", "spin": 0, "S²": 0.0, "highest_filled_level_eV": -5.19, "dipole_D": 2.96, "starts_tried": 5}, {"distance_Å": 0.15, "screening": 0.388, "electrons": "14 σ, 12 π, 4 δ", "spin": 0, "S²": 0.0, "highest_filled_level_eV": -5.26, "dipole_D": 2.9, "starts_tried": 5}, {"distance_Å": 0.2, "screening": 0.3, "electrons": "14 σ, 12 π, 4 δ", "spin": 0, "S²": 0.0, "highest_filled_level_eV": -5.34, "dipole_D": 2.7, "starts_tried": 5}, {"distance_Å": 0.25, "screening": 0.233, "electrons": "14 σ, 12 π, 4 δ", "spin": 0, "S²": 0.0, "highest_filled_level_eV": -5.42, "dipole_D": 2.5, "starts_tried": 5}, {"distance_Å": 0.3, "screening": 0.182, "electrons": "14 σ, 12 π, 4 δ", "spin": 0, "S²": 0.0, "highest_filled_level_eV": -4.45, "dipole_D": 2.26, "starts_tried": 8}, {"distance_Å": 0.35, "screening": 0.146, "electrons": "14 σ, 12 π, 4 δ", "spin": 0, "S²": 0.0, "highest_filled_level_eV": -3.31, "dipole_D": 1.96, "starts_tried": 13}, {"distance_Å": 0.4, "screening": 0.119, "electrons": "14 σ, 12 π, 4 δ", "spin": 0, "S²": 0.0, "highest_filled_level_eV": -2.4, "dipole_D": 1.69, "starts_tried": 13}, {"distance_Å": 0.45, "screening": 0.0987, "electrons": "14 σ, 12 π, 4 δ", "spin": 0, "S²": 0.0, "highest_filled_level_eV": -1.8, "dipole_D": 1.56, "spin_in_other_methods": {"Hartree–Fock": 2}, "starts_tried": 13}, {"distance_Å": 0.5, "screening": 0.0819, "electrons": "14 σ, 12 π, 4 δ", "spin": 0, "S²": 0.0, "highest_filled_level_eV": -1.46, "dipole_D": 1.56, "spin_in_other_methods": {"Hartree–Fock": 2}, "next_configuration_eV": 0.64, "starts_tried": 13}, {"distance_Å": 0.6, "screening": 0.0546, "electrons": "15 σ, 12 π, 3 δ", "spin": 2, "S²": 2.0, "highest_filled_level_eV": -3.04, "dipole_D": -3.25, "spin_in_other_methods": {"LDA": 0, "ωB97M-V": 0, "MP2": 0, "CCSD(T)": 0}, "next_configuration_eV": 0.22, "starts_tried": 16}, {"distance_Å": 0.7, "screening": 0.0352, "electrons": "15 σ, 12 π, 3 δ", "spin": 2, "S²": 2.0, "highest_filled_level_eV": -3.22, "dipole_D": -2.99, "spin_in_other_methods": {"LDA": 0, "MP2": 0}, "next_configuration_eV": 0.71, "starts_tried": 18}, {"distance_Å": 0.8, "screening": 0.0226, "electrons": "15 σ, 12 π, 3 δ", "spin": 2, "S²": 2.01, "highest_filled_level_eV": -3.45, "dipole_D": -0.47, "spin_in_other_methods": {"Hartree–Fock": 4}, "starts_tried": 16}, {"distance_Å": 0.9, "screening": 0.0146, "electrons": "16 σ, 12 π, 2 δ", "spin": 2, "S²": 2.41, "highest_filled_level_eV": -3.47, "dipole_D": -0.22, "spin_in_other_methods": {"Hartree–Fock": 4}, "next_configuration_eV": 0.04, "starts_tried": 21}, {"distance_Å": 1.0, "screening": 0.00905, "electrons": "16 σ, 12 π, 2 δ", "spin": 2, "S²": 2.18, "highest_filled_level_eV": -3.77, "dipole_D": 1.58, "spin_in_other_methods": {"Hartree–Fock": 4}, "next_configuration_eV": 0.87, "starts_tried": 21}, {"distance_Å": 1.1, "screening": 0.00539, "electrons": "16 σ, 12 π, 2 δ", "spin": 2, "S²": 2.14, "highest_filled_level_eV": -4.14, "dipole_D": 2.71, "spin_in_other_methods": {"Hartree–Fock": 4}, "starts_tried": 19}, {"distance_Å": 1.2, "screening": 0.0029, "electrons": "16 σ, 12 π, 2 δ", "spin": 2, "S²": 2.2, "highest_filled_level_eV": -4.29, "dipole_D": 3.33, "spin_in_other_methods": {"Hartree–Fock": 4, "MP2": 0}, "starts_tried": 19}, {"distance_Å": 1.3, "screening": 0.0012, "electrons": "16 σ, 12 π, 2 δ", "spin": 2, "S²": 2.36, "highest_filled_level_eV": -4.33, "dipole_D": 3.6, "spin_in_other_methods": {"Hartree–Fock": 4, "MP2": 0}, "next_configuration_eV": 0.61, "starts_tried": 23}, {"distance_Å": 1.4, "screening": 2.05e-05, "electrons": "16 σ, 12 π, 2 δ", "spin": 2, "S²": 2.63, "highest_filled_level_eV": -4.4, "dipole_D": 3.66, "spin_in_other_methods": {"Hartree–Fock": 4, "MP2": 0}, "next_configuration_eV": 0.24, "starts_tried": 18}, {"distance_Å": 1.5, "screening": -0.000802, "electrons": "16 σ, 12 π, 2 δ", "spin": 4, "S²": 6.23, "highest_filled_level_eV": -4.73, "dipole_D": 1.61, "spin_in_other_methods": {"LDA": 2, "PBE0": 2, "ωB97M-V": 2, "MP2": 0, "CCSD(T)": 2}, "next_configuration_eV": 0.02, "starts_tried": 18}, {"distance_Å": 1.6, "screening": -0.00147, "electrons": "16 σ, 12 π, 2 δ", "spin": 4, "S²": 6.4, "highest_filled_level_eV": -4.89, "dipole_D": 1.92, "next_configuration_eV": 0.95, "starts_tried": 19}]}, "convergence_with_the_basis": [{"distance_Å": 0.2, "r²SCAN_eV": {"double_zeta": 2711.6, "triple_zeta": 2703.6, "quadruple_zeta": 2703.1}, "triple_over_quadruple_in_%": 0.0}, {"distance_Å": 0.5, "r²SCAN_eV": {"double_zeta": 299.2, "triple_zeta": 294.9, "quadruple_zeta": 294.6}, "triple_over_quadruple_in_%": 0.1}, {"distance_Å": 0.9, "r²SCAN_eV": {"double_zeta": 29.74, "triple_zeta": 29.17, "quadruple_zeta": 29.13}, "triple_over_quadruple_in_%": 0.2}, {"distance_Å": 1.2, "r²SCAN_eV": {"double_zeta": 4.567, "triple_zeta": 4.355, "quadruple_zeta": 4.324}, "triple_over_quadruple_in_%": 0.7}], "against_VASP": {"about": "How close VASP's PAW files can come. These are other runs than those above: r²SCAN without spin and with Fermi smearing of 0.3 eV, for the pair and its atoms, so that both codes treat spin and occupations alike. The values are free energies. VASP had its PBE-made files, a cubic box of 11 Å and the stated cutoff. Its error is against PySCF with all electrons, and includes those of its frozen cores, its overlapping spheres, its cutoff and its box, and that of PySCF's basis. The box's reached 3.5% in tests with Cs, at 3 eV. VASP's error is given as a percentage only where the all-electron repulsion is over 3 eV. A null is a run that didn't converge or finish, as VASP's may not where its spheres overlap far.", "values": [{"distance_Å": 0.6, "all_electrons_eV": 158.9, "VASP_eV": {"B and Mn at 400 eV": 109.1, "B and Mn_pv at 400 eV": 181.6, "B_h_GW and Mn_sv_GW at 900 eV": 106.5}, "error_in_%": {"B and Mn at 400 eV": -31.3, "B and Mn_pv at 400 eV": 14.3, "B_h_GW and Mn_sv_GW at 900 eV": -33.0}}, {"distance_Å": 0.7, "all_electrons_eV": 85.84, "VASP_eV": {"B and Mn at 400 eV": 64.82, "B and Mn_pv at 400 eV": 103.0, "B_h_GW and Mn_sv_GW at 900 eV": 60.44}, "error_in_%": {"B and Mn at 400 eV": -24.5, "B and Mn_pv at 400 eV": 20.0, "B_h_GW and Mn_sv_GW at 900 eV": -29.6}}, {"distance_Å": 0.8, "all_electrons_eV": 46.75, "VASP_eV": {"B and Mn at 400 eV": 38.29, "B and Mn_pv at 400 eV": 56.51, "B_h_GW and Mn_sv_GW at 900 eV": 36.43}, "error_in_%": {"B and Mn at 400 eV": -18.1, "B and Mn_pv at 400 eV": 20.9, "B_h_GW and Mn_sv_GW at 900 eV": -22.1}}, {"distance_Å": 0.9, "all_electrons_eV": 25.14, "VASP_eV": {"B and Mn at 400 eV": 21.45, "B and Mn_pv at 400 eV": 29.57, "B_h_GW and Mn_sv_GW at 900 eV": 21.28}, "error_in_%": {"B and Mn at 400 eV": -14.7, "B and Mn_pv at 400 eV": 17.6, "B_h_GW and Mn_sv_GW at 900 eV": -15.4}}, {"distance_Å": 1.0, "all_electrons_eV": 12.48, "VASP_eV": {"B and Mn at 400 eV": 10.86, "B and Mn_pv at 400 eV": 14.49, "B_h_GW and Mn_sv_GW at 900 eV": 11.31}, "error_in_%": {"B and Mn at 400 eV": -13.0, "B and Mn_pv at 400 eV": 16.1, "B_h_GW and Mn_sv_GW at 900 eV": -9.4}}, {"distance_Å": 1.1, "all_electrons_eV": 5.005, "VASP_eV": {"B and Mn at 400 eV": 4.482, "B and Mn_pv at 400 eV": 6.152, "B_h_GW and Mn_sv_GW at 900 eV": 4.743}, "error_in_%": {"B and Mn at 400 eV": -10.5, "B and Mn_pv at 400 eV": 22.9, "B_h_GW and Mn_sv_GW at 900 eV": -5.2}}, {"distance_Å": 1.2, "all_electrons_eV": 0.59, "VASP_eV": {"B and Mn at 400 eV": 0.601, "B and Mn_pv at 400 eV": 1.385, "B_h_GW and Mn_sv_GW at 900 eV": 0.54}}, {"distance_Å": 1.3, "all_electrons_eV": -2.011, "VASP_eV": {"B and Mn at 400 eV": -1.813, "B and Mn_pv at 400 eV": -1.461, "B_h_GW and Mn_sv_GW at 900 eV": -2.026}}, {"distance_Å": 1.4, "all_electrons_eV": -3.48, "VASP_eV": {"B and Mn at 400 eV": -3.283, "B and Mn_pv at 400 eV": -3.148, "B_h_GW and Mn_sv_GW at 900 eV": -3.486}}, {"distance_Å": 1.5, "all_electrons_eV": -4.221, "VASP_eV": {"B and Mn at 400 eV": -4.086, "B and Mn_pv at 400 eV": -4.045, "B_h_GW and Mn_sv_GW at 900 eV": -4.221}}, {"distance_Å": 1.6, "all_electrons_eV": -4.499, "VASP_eV": {"B and Mn at 400 eV": -4.42, "B and Mn_pv at 400 eV": -4.407, "B_h_GW and Mn_sv_GW at 900 eV": -4.495}}, {"distance_Å": 1.8, "all_electrons_eV": -4.316, "VASP_eV": {"B and Mn at 400 eV": -4.291, "B and Mn_pv at 400 eV": -4.277, "B_h_GW and Mn_sv_GW at 900 eV": -4.307}}]}, "notes_on_the_results": {"doubts": ["At 0.9, 1.5 Å a coupled-cluster amplitude is over 0.25, so one determinant describes the pair poorly, and MP2 and CCSD(T) are less sure there.", "At 1.4, 1.5 Å MP2 is over 1.5 eV and over 10% from CCSD(T), so its second order isn't enough there."]}, "run_times": ["a free atom's levels in PySCF, in r²SCAN and then Hartree–Fock, to choose its frozen core, 2 runs (1 atoms): 2 to 7 s each on 16 vCPUs (AMD EPYC).", "all-electron runs of a free atom in PySCF: a search of its configurations in r²SCAN, and then LDA, PBE0, ωB97M-V, Hartree–Fock, MP2 and CCSD(T), 2 runs (1 atoms): 6 to 100 s each on 16 vCPUs (AMD EPYC, Intel Xeon).", "all-electron runs of the pair at each distance in PySCF: a search of its configurations in r²SCAN, and then LDA, PBE0, ωB97M-V, Hartree–Fock, MP2 and CCSD(T) (2 atoms): 3,299 s on 16 vCPUs (AMD EPYC).", "a search of the pair's configurations, in all-electron Hartree–Fock in PySCF (2 atoms): 290 s on 16 vCPUs (Intel Xeon).", "all-electron runs of a free atom in PySCF, from each high-spin filling of its s and d orbitals: r²SCAN, LDA, PBE0, ωB97M-V, Hartree–Fock, MP2 and CCSD(T) (1 atoms): 86 s on 16 vCPUs (AMD EPYC).", "all-electron r²SCAN single points without spin in PySCF, of the pair and its atoms (2 atoms): 68 s on 16 vCPUs (AMD EPYC)."]}